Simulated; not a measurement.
{"title": "The residual resistivity of amorphous Ti36Si24O40", "composition, at.%": {"Ti": 35.7, "Si": 24.3, "O": 40.0}, "series": ["The residual resistivity of amorphous Ti–Si–O with Ti:Si about 3:2", "The residual resistivity of amorphous Ti–Si–O with about 40 at.% O"], "method": "The Kubo–Greenwood formula, summed by our own script on the levels and velocities of plane-wave PAW DFT in VASP 6.6.1, in r²SCAN, PBEsol and LDA, all on structures that PBEsol relaxed at 520 eV on 2×2×2 k-points. Each method has one self-consistent run on each cell, on 8 other inequivalent k-points, at 400 eV, with a Gaussian smearing of 0.1 eV and the PBE PAW datasets O, Si and Ti_pv. The runs have no spin, and no moments were tried. A periodic cell conducts perfectly by itself, so each one's conductivity, as a mean over directions, was summed with an added scattering rate η of 0.1 to 0.5 eV (a Lorentzian's half width), and fitted to 1/(ρ + aη) + cη. The result is the cells' mean ρ, and the extrapolation is our own. The atoms are at rest, so it leaves out phonons, as well as grain boundaries, surfaces, spin–orbit coupling and localisation beyond the cell.", "structures found by": "Three glasses of 140 atoms in a cube were quenched on the learned potential PET-MAD-XS, which has no spin, with every mass set to 40 u. Each random packing was held at 3200 K for 4 ps, cooled to 960 K at a fixed volume, in 20 ps, and then further at zero pressure. The learned potential PET-MAD relaxed its atoms, and PBEsol then relaxed those and its volume. That is a far faster quench than any real one, and a deposited film may be less dense, differently ordered, partly crystalline or of several phases.", "our tests": "We haven't tested the size of the glass's cell, or the speed of its quench.", "lab check": "This method missed its lab check on glasses. r²SCAN (or PBEsol, for one with moments) was off by a factor of 1.5 on average, where our limit for passing is 1.35, against the measured resistivities of 14 amorphous alloys of transition metals with Si, Al or N. It was too low for 12 of them, and sevenfold too low for the richest in Si. It also put two of Ti with Si in the wrong order, among three pairs that differ only in composition. All were of two elements, only one had N, and none had Cu, Ru, Rh, Ir, B, C, O or two transition metals.", "doubts": ["In our lab check, glasses with 65% of Si or more came out too low, by up to sevenfold.", "Some of these results are doubtful; see the notes after them."], "results": {"r²SCAN": {"the residual resistivity, in µΩ·cm": 386, "the same from each cell alone, µΩ·cm": [402, 380, 375], "the same from η of 0.2 to 0.6 eV, µΩ·cm": 379, "states at the Fermi level, per eV and atom": 0.42}, "PBEsol": {"the residual resistivity, in µΩ·cm": 355, "the same from each cell alone, µΩ·cm": [371, 354, 338], "the same from η of 0.2 to 0.6 eV, µΩ·cm": 349, "states at the Fermi level, per eV and atom": 0.46}, "LDA": {"the residual resistivity, in µΩ·cm": 351, "the same from each cell alone, µΩ·cm": [367, 351, 334], "the same from η of 0.2 to 0.6 eV, µΩ·cm": 345, "states at the Fermi level, per eV and atom": 0.47}}, "the methods' range, as % of their mean": 10, "each element's rough share of the states at the Fermi level within the atoms' spheres, in r²SCAN, %": {"Ti": 89, "Si": 6, "O": 5}, "the relaxed cells, in PBEsol": {"density, g/cm³": 3.87, "shortest and typical distance from an atom of the first element to the nearest of the second, Å": {"Si–Si": [2.3, 2.39], "Si–Ti": [2.42, 2.57], "Si–O": [1.61, 3.04], "Ti–Ti": [2.66, 2.91], "Ti–O": [1.78, 1.93], "O–O": [2.33, 2.52]}}, "the first cell": {"vectors, Å": [[12.147, 0.0, 0.0], [0.0, 12.147, 0.0], [0.0, 0.0, 12.147]], "atoms, Å": [["O", 6.57, 6.75, 0.01], ["O", 1.89, 6.91, 11.25], ["O", 1.12, 5.06, 6.75], ["O", 3.88, 6.49, 9.52], ["O", 2.06, 0.58, 5.87], ["O", 0.59, 10.81, 5.27], ["O", 11.61, 7.39, 4.86], ["O", 11.84, 2.02, 4.71], ["O", 9.36, 6.17, 9.68], ["O", 0.93, 8.92, 3.5], ["O", 1.39, 9.76, 0.26], ["O", 11.67, 7.48, 7.73], ["O", 11.4, 6.57, 11.55], ["O", 1.79, 0.69, 8.8], ["O", 11.96, 8.32, 9.97], ["O", 0.9, 5.09, 3.84], ["O", 2.29, 4.25, 10.87], ["O", 1.82, 4.89, 1.21], ["O", 0.38, 5.33, 9.69], ["O", 9.04, 2.71, 0.13], ["O", 4.27, 5.46, 11.84], ["O", 8.52, 10.66, 0.29], ["O", 3.83, 11.99, 11.29], ["O", 10.48, 9.77, 6.25], ["O", 4.03, 3.67, 2.07], ["O", 4.65, 8.75, 9.12], ["O", 9.04, 8.27, 1.86], ["O", 5.07, 11.24, 9.02], ["O", 10.98, 9.15, 0.28], ["O", 5.57, 1.29, 1.88], ["O", 6.09, 10.37, 11.05], ["O", 4.76, 10.95, 1.2], ["O", 3.46, 6.91, 6.92], ["O", 0.67, 2.51, 7.07], ["O", 0.38, 7.62, 1.47], ["O", 11.68, 0.23, 7.26], ["O", 3.01, 10.82, 7.58], ["O", 0.4, 2.7, 9.93], ["O", 11.42, 4.07, 0.08], ["O", 7.36, 0.76, 11.85], ["O", 2.5, 3.78, 8.46], ["O", 8.53, 1.25, 2.25], ["O", 2.8, 2.1, 12.11], ["O", 6.95, 11.31, 2.23], ["O", 10.23, 3.41, 2.65], ["O", 6.45, 8.64, 1.75], ["O", 6.92, 7.26, 9.26], ["O", 8.99, 6.05, 0.47], ["O", 2.0, 8.29, 8.5], ["O", 4.03, 8.49, 11.93], ["O", 10.84, 6.01, 2.35], ["O", 9.81, 9.73, 9.18], ["O", 0.17, 10.17, 8.08], ["O", 8.95, 7.81, 7.31], ["O", 2.75, 10.04, 10.28], ["O", 8.48, 8.51, 10.82], ["Si", 5.51, 2.87, 11.09], ["Si", 10.62, 11.3, 3.01], ["Si", 6.98, 4.27, 9.81], ["Si", 8.39, 7.03, 4.26], ["Si", 0.42, 8.63, 8.48], ["Si", 6.02, 8.88, 6.54], ["Si", 4.24, 9.76, 4.9], ["Si", 1.97, 11.57, 2.04], ["Si", 4.52, 1.99, 9.02], ["Si", 8.53, 5.13, 5.66], ["Si", 8.71, 1.5, 5.35], ["Si", 7.56, 11.02, 7.43], ["Si", 9.97, 2.93, 8.91], ["Si", 6.66, 10.68, 5.17], ["Si", 5.43, 6.11, 3.03], ["Si", 3.74, 0.72, 5.21], ["Si", 4.95, 4.7, 5.07], ["Si", 7.19, 3.3, 4.84], ["Si", 5.8, 4.52, 7.78], ["Si", 5.93, 9.83, 9.44], ["Si", 6.36, 0.89, 4.99], ["Si", 11.92, 0.53, 1.58], ["Si", 9.78, 0.33, 10.07], ["Si", 9.35, 9.3, 3.2], ["Si", 6.63, 1.2, 8.26], ["Si", 10.21, 4.57, 7.19], ["Si", 3.39, 7.36, 2.79], ["Si", 11.64, 12.05, 11.45], ["Si", 2.8, 1.28, 3.13], ["Si", 8.93, 0.92, 7.83], ["Si", 2.55, 9.5, 3.24], ["Si", 6.61, 6.59, 5.87], ["Si", 3.15, 3.15, 5.05], ["Si", 7.11, 4.32, 2.61], ["Ti", 10.34, 1.7, 3.34], ["Ti", 0.54, 8.18, 11.76], ["Ti", 8.05, 2.11, 10.53], ["Ti", 10.36, 6.95, 6.28], ["Ti", 8.12, 8.84, 8.73], ["Ti", 4.32, 7.13, 5.2], ["Ti", 1.23, 11.39, 6.94], ["Ti", 0.84, 3.82, 5.33], ["Ti", 4.81, 6.95, 0.61], ["Ti", 2.32, 2.41, 10.22], ["Ti", 5.2, 2.49, 6.48], ["Ti", 2.78, 4.88, 3.13], ["Ti", 9.2, 0.35, 0.48], ["Ti", 6.59, 10.21, 0.79], ["Ti", 5.05, 2.6, 3.35], ["Ti", 0.2, 6.73, 3.23], ["Ti", 4.97, 11.52, 6.93], ["Ti", 0.29, 4.03, 8.28], ["Ti", 7.56, 6.88, 1.71], ["Ti", 10.86, 2.45, 11.23], ["Ti", 8.22, 11.82, 3.51], ["Ti", 3.3, 3.98, 0.42], ["Ti", 10.53, 7.28, 1.02], ["Ti", 5.2, 11.65, 3.13], ["Ti", 9.77, 10.02, 11.16], ["Ti", 3.23, 10.28, 12.14], ["Ti", 10.93, 2.02, 6.57], ["Ti", 6.32, 8.47, 3.79], ["Ti", 10.31, 10.93, 7.78], ["Ti", 3.56, 8.89, 7.31], ["Ti", 8.08, 6.04, 8.06], ["Ti", 5.79, 0.31, 10.61], ["Ti", 2.54, 2.06, 7.3], ["Ti", 4.05, 4.62, 9.86], ["Ti", 7.98, 3.2, 7.35], ["Ti", 7.97, 6.7, 10.89], ["Ti", 0.82, 5.29, 11.69], ["Ti", 11.14, 6.49, 9.43], ["Ti", 9.81, 4.26, 1.15], ["Ti", 0.08, 9.75, 1.84], ["Ti", 7.17, 2.14, 1.19], ["Ti", 8.68, 9.17, 5.73], ["Ti", 11.49, 9.38, 4.66], ["Ti", 3.06, 8.04, 10.25], ["Ti", 3.21, 11.69, 9.43], ["Ti", 3.06, 4.97, 6.97], ["Ti", 12.01, 1.04, 9.08], ["Ti", 0.65, 0.34, 4.18], ["Ti", 3.96, 0.79, 0.86], ["Ti", 5.26, 6.97, 8.17]]}, "notes_on_the_results": {"doubts": ["Above about 300 µΩ·cm, localisation and the functionals' too small gaps matter, so the true value may be far higher.", "Its elements have begun to part, on the scale of the whole cell, so the value may depend on the cell's size."]}, "run_times": ["melting and quenching, on the learned potential PET-MAD-XS, 3 runs (140 atoms): 760 to 800 s each on 4 vCPUs (Intel Xeon).", "relaxations with the learned potential PET-MAD, and not DFT, 3 runs (140 atoms): 51 to 140 s each on 4 vCPUs (AMD EPYC).", "PBEsol relaxation, in VASP, 7 runs (140 atoms): 431 to 4,111 s each on 32 vCPUs (AMD EPYC).", "r²SCAN single point with optical matrix elements, in VASP, 3 runs (140 atoms): 1,195 to 1,645 s each on 32 vCPUs (AMD EPYC, Intel Xeon).", "PBEsol single point with optical matrix elements, in VASP, 3 runs (140 atoms): 781 to 1,215 s each on 32 vCPUs (AMD EPYC).", "LDA single point with optical matrix elements, in VASP, 3 runs (140 atoms): 633 to 1,285 s each on 32 vCPUs (AMD EPYC)."]}